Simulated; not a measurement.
{"formula": "IrNb3S8", "space_group": "C2/c", "property": "orbital make-up of the electronic states", "method": {"name": "r²SCAN+rVV10, with Löwdin's projections of the states", "program": "our DFT code", "known_error": "In our tests on 61 crystals, our DFT code and VASP agreed within 0.05 eV on a centre and 1 point on a share nine times in ten, but another choice of orbitals often changes a share by 10 to 60% of itself, and typically moves a centre by 0.1 eV, or by 0.3 for an early metal's d and 0.7 for a metal's p."}, "notes": ["Our DFT code projects the states on free atoms' orbitals, made orthogonal by Löwdin's method, and our own script averages over energy, so counts and shares are approximate.", "A shell's centre is the mean energy of the middle 80% of its filled states, over all its element's atoms, and its marks are the means around their 10% and 90% points. Its count includes its share of the bonds, so a formally empty shell has one too.", "Energies are from the Fermi level, and states are counted down to −12 eV, or −17 for Nb 4d and S 3p. A shell may have gaps between its marks, so its centre is a mean and needn't be a level. Weight in a distant band can pull a mark far out, and the centre too.", "Densities of states are of both spins, and are converged to about 5%, except beside narrow peaks and in dips. Those at the Fermi level are averaged over about 0.1 eV, so beside a steep edge they take in its tail.", "The rest of the states lies in shells that aren't named, such as most elements' outer s, or in no orbital, as between the atoms. Most metals' empty p shells aren't projected on, so their neighbours' counts and shares take in part of that weight.", "These states are calculated without spin–orbit coupling, which would split Ir 5d."], "structure": {"cell": {"a": 11.609, "b": 6.746, "c": 13.129, "beta": 115.82}, "sites": [["Ir", "4e", 0, 0.0838, 0.25], ["Nb", "4e", 0, 0.6401, 0.25], ["Nb", "8f", 0.2362, 0.1072, 0.7509], ["S", "8f", 0.0985, 0.1348, 0.124], ["S", "8f", 0.1047, 0.3623, 0.6217], ["S", "8f", 0.1334, 0.3518, 0.36], ["S", "8f", 0.1519, 0.1349, 0.8896]], "relaxed_in": "r²SCAN+rVV10", "starting_structure": "a calculated one from the Materials Project"}, "values": {"filled_shells": {"Ir 5d": {"electrons_per_atom": 7.4, "centre_eV": -4.29, "lower_mark_eV": -6.3, "upper_mark_eV": -1.8}, "Nb 4d": {"electrons_per_atom": 4.0, "centre_eV": null, "lower_mark_eV": null, "upper_mark_eV": -0.8}, "S 3p": {"electrons_per_atom": 4.4, "centre_eV": -3.83, "lower_mark_eV": -6.1, "upper_mark_eV": -1.7}}, "states_at_the_fermi_level_per_eV_per_atom": 0.33, "mean_states_per_eV_per_atom_in_ranges_from_the_fermi_level": {"−1.5 to 0 eV": 0.26, "−0.3 to 0 eV": 0.44, "0 to 0.3 eV": 0.35, "0 to 1.5 eV": 0.51}, "shares_at_the_fermi_level_percent": {"Nb 4d": 65, "S 3p": 28, "Ir 5d": 3, "the rest": 4}, "states_at_the_fermi_level_per_eV_per_atom_of_its_element": {"Ir 5d": 0.12, "Nb 4d": 0.87, "S 3p": 0.14}}, "ground_state": {"method": "r²SCAN+rVV10", "program": "our DFT code", "energy_above_hull_meV_per_atom": 54, "magnetic_order": "none"}, "notes_on_the_results": {"notes": ["Part of Nb 4d lies far down, among the s bands, which pull its lower mark down to −10.2 eV, and can pull its centre too, which comes out at −4.01 eV, so neither is given as a value.", "Within 1.5 eV of the Fermi level the density of states, per eV and atom and averaged over about 0.1 eV, is highest (0.80) at +1.45 eV. Unaveraged, it is under 0.002, as in a gap or a very light band, from about −0.87 to −0.47 eV."]}, "run_times": {"this_property": ["Our DFT code, r²SCAN+rVV10 single point with density of states (24 atoms, 7×7×7 k-mesh, 12×12×12 k-mesh for the density of states): 4.1 min on 16 vCPUs (AMD EPYC)."]}}